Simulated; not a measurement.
{"formula": "Ca4Al6O13", "space_group": "I-43m", "property": "self-trapping of a carrier as a small polaron", "of": {"carrier": "electron"}, "method": {"name": "r²SCAN supercell at one k-point, searched from several distortions in PBEsol, with the carrier's self-interaction avoided by taking its energy from an orbital of the distorted, neutral cell and its forces from a run with a twentieth of it", "program": "VASP 6.6.1, with our DFT code for the permittivities", "known_error": "In 34 cases in oxides and halides, of which only three were free holes, it agreed with measurement on whether a carrier traps itself."}, "notes": ["A starting distortion around a single atom was calculated for Ca, and for no other element.", "The remaining notes are on the crystal's structure and ground state.", "The gap in r²SCAN is typically 20 to 30% too narrow, by our tests."], "caution": "The crystal's structure or ground state is in some doubt; see the notes after the results.", "structure": {"cell": {"a": 8.795}, "sites": [["Ca", "8c", 0.1538, 0.1538, 0.1538], ["Al", "12d", 0.25, 0.5, 0], ["O", "2a", 0, 0, 0], ["O", "24g", 0.1397, 0.1397, 0.4101]], "relaxed_in": "r²SCAN", "starting_structure": "a calculated one from the Materials Project"}, "values": {"trapping_energy_eV": 0.0}, "ground_state": {"method": "r²SCAN", "program": "our DFT code", "energy_above_hull_meV_per_atom": 38, "magnetic_order": "none"}, "notes_on_the_results": {"notes": ["The supercell has 92 atoms, and its images lie 12.4 Å apart. In that cell, at one mean-value k-point, away from Γ, VASP relaxed two starting distortions with PBEsol, in which none bound the electron, and then the likeliest of them with r²SCAN. In r²SCAN, at that k-point, the undistorted cell's lowest empty orbital is 62% on O, 28% on Ca and 10% on Al, counting only what lies within spheres about the atoms, which would miss much of it if it is s-like.", "No self-trapped electron was found. From the likeliest starting structure it spread too far to count as localised in both functionals, even when the forces that it exerts on the atoms were artificially increased. So the trapping energy is given as 0. A large polaron, wider than the cell, isn't ruled out.", "The remaining notes are on the crystal's structure and ground state.", "Learned potentials relaxed some other structures of this formula and put them higher, and DFT didn't calculate them, so one may still be lower."]}, "run_times": {"this_property": ["Our DFT code, r²SCAN single point (23 atoms, 3×3×3 k-mesh): 8 s on 4 vCPUs (AMD EPYC).", "Our DFT code, r²SCAN DFPT Γ-point phonons, permittivity and Born charges with their ground state (23 atoms, 3×3×3 k-mesh, further k-points of its own for the field's response): 35 s on 16 vCPUs (AMD EPYC)."]}}